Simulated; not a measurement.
{"formula": "Si2Se3S", "space_group": "Cm", "property": "point defect", "of": {"defect": "Si vacancy"}, "method": {"name": "r²SCAN+rVV10 supercell at one k-point, searched from several starting structures in PBEsol, corrected for its size, and set against HSE06's band edges", "program": "VASP 6.6.1, with our DFT code for the band edges and the permittivity, and pydefect 0.10.1 for the correction", "known_error": "This sort of defect wasn't checked systematically, but donors' levels deeper than 0.1 eV were 0.4 eV from measured ones on average, and anion vacancies' 0.6 eV; formation energies were 0.5 eV off for Schottky and Frenkel pairs, nearly all in halides, and a like calculation of neutral oxygen vacancies was 0.8 eV off."}, "notes": ["Charges from +2 to −4 were calculated, in a supercell of 48 atoms whose images lie 11.5 Å apart. There, at one mean-value k-point, away from Γ, VASP relaxed 44 defect structures with PBEsol, and then, with r²SCAN+rVV10, the best at each charge that the defect held. A relaxation stops, often at its first step in the second functional, once it is predicted to gain under 4 meV more in the first or 8 meV in the second, and that gain is counted. One that runs out of steps may have up to 50 meV left. The size correction (after Kumagai and Oba) uses a static permittivity of 4.0 to 8.8 by axis.", "The remaining notes are on the crystal's structure and ground state.", "The gap in r²SCAN+rVV10 is typically 20 to 30% too narrow, by our tests."], "caution": "Some of these results are doubtful; see the notes after them.", "structure": {"cell": {"a": 11.293, "b": 5.759, "c": 5.856, "beta": 121.02}, "sites": [["Si", "4b", 0, 0.2467, 0], ["Se", "2a", 0.1249, 0, 0.3472], ["Se", "2a", 0.3727, 0, 0.0863], ["Se", "2a", 0.6225, 0, 0.9012], ["S", "2a", 0.8865, 0, 0.6876]], "relaxed_in": "r²SCAN+rVV10", "starting_structure": "a calculated one from the Open Quantum Materials Database"}, "values": {"stable_charges": null, "transition_levels": null, "formation_energy_with_fermi_level_at_valence_band_top_eV": null, "formation_energy_with_fermi_level_in_mid_gap_eV": null}, "ground_state": {"method": "r²SCAN+rVV10", "program": "our DFT code", "energy_above_hull_meV_per_atom": 17, "magnetic_order": "none"}, "notes_on_the_results": {"notes": ["The band edges are HSE06's, by our DFT code, 2.9 eV apart. Aligned by the mean electrostatic potential, HSE06's valence-band top lies 0.36 eV below r²SCAN+rVV10's, and its conduction-band bottom 0.28 eV above r²SCAN+rVV10's, whose gap is 2.25 eV with the supercell's settings. Unless it is said below, a deep level stays put while those edges move, so its depth changes by that edge's shift.", "The defect's levels aren't settled, since at a charge of +2 and −2 the whole cell rearranged. Started from the same rearrangement, the perfect supercell gains nothing that matters in PBEsol, so the rearrangement is the defect's own, and reaches too far for this cell.", "The study goes on without counting those runs of the defect, so none of the numbers below is settled. That leaves no calculated state at a charge of +2, though one there may be stable. It may lie far lower, so any formation energy below may be far too high, and any charge beyond those that were calculated is a guess. As the Fermi level rises through the gap, the defect's charge goes from +1 to 0, then −1, then −2. (+1/0) lies 0.46 eV above the valence-band top and 2.43 eV below the conduction-band bottom. (0/−1) lies 1.84 eV above the valence-band top and 1.05 eV below the conduction-band bottom. (−1/−2) lies 2.54 eV above the valence-band top and 0.35 eV below the conduction-band bottom.", "At a charge of −2, its nearest S (at first 2.14 Å away) moves about 0.4 Å outwards, and its 3 nearest Se (at first 2.28 Å away) move by up to 0.3 Å outwards and 0.7 Å inwards, and two Se have formed a bond of 2.46 Å. At a charge of −1, with one unpaired electron and 55% of the atoms' spin on one Se, one Se atom nearby moves 1.4 Å towards the site, and then has 1 Si at 2.25 Å and 1 Se at 2.45 Å. At a charge of 0, one Se atom nearby moves 2.9 Å, into the empty site, and then has 2 Se at 2.43 to 2.64 Å, 1 S at 2.56 Å and 1 Si at 2.75 Å. At a charge of +1, with one unpaired electron and 64% of the atoms' spin on two Se, one Se atom nearby moves 2.3 Å, into the empty site, and then has 2 Se at 2.37 to 2.52 Å and 1 S at 2.49 Å.", "Formation energy, not settled: 2.41 eV with the Fermi level in mid-gap (1.95 eV at the valence-band top and 1.00 eV at the conduction-band bottom), under the conditions of growth that favour the defect most, with a chemical potential, counted from the element at 0 K, of −1.51 eV for Si, in equilibrium with elemental Se and solid SiSe₂ (structure by analogy). Under the conditions that favour it least, it costs 1.51 eV more. These energies put the crystal 17 meV per atom above its competing phases of other formulas, which is within the functional's error, so it is taken as level with them, which narrows the chemical potentials' range or fixes them.", "At a charge of −1 the defect can capture a hole from the valence-band top, which frees 1.84 eV. Its luminescence isn't settled, since its levels aren't, so these numbers are only for information. The atoms then rearrange, by 33.8 amu^½ Å in mass-weighted distance, and give 0.77 eV to phonons, so the emission peaks at 1.07 eV. Of that relaxation, 0.08 eV is the correction for the cell's size, mostly for the ions' polarisation beyond it. The motion and its forces are only those within the cell. An atom moves by 1.5 Å or more, so that distance is too long if a like site lies nearer. By the forces that set off that motion, the phonons' mean energy is 16 meV, and so the Huang–Rhys factor is 48. That makes the band 0.26 eV wide at half its height in the cold, and 0.48 eV at 300 K. The two states' parabolas cross 0.37 eV up, which is the classical barrier to capture without light. Any error in HSE06's gap passes into these energies.", "At a charge of +2, 0, −1, −2 and −3 at least one starting structure didn't settle, or rearranged the whole cell, and is left out. At a charge of −2 or above, the vacancy's holes can bond the anions around it in many ways. So further starting structures brought those anions together, or moved one towards the empty site. The most promising new structures, if any, were also relaxed in r²SCAN+rVV10, and count where it finds them clearly lower. A still lower one isn't ruled out.", "These further numbers aren't settled. States at a charge of +2 and −2 aren't counted, since the whole cell rearranged. If they are counted, then by r²SCAN+rVV10's own states, at +2, +1, 0, −1, −2, −3 and −4, (+2/0) lies 0.46 eV above the valence-band top, and (0/−2) lies 1.20 eV below the conduction-band bottom.", "At a charge of 0 and +1 it has in effect become Se on Si's site beside a vacancy of Se. No barrier to that change was calculated, so a plain vacancy may persist, with other levels. Only the nearest neighbours are listed, so longer bonds may be left out."]}, "run_times": {"this_property": ["Our DFT code, r²SCAN single point, 2 runs (6 atoms): 9 s (60 k-points) and 13 s (245 k-points) on 4 vCPUs (AMD EPYC).", "Our DFT code, r²SCAN single point with band energies, 3 runs (6 atoms): from 8 s (60 k-points, bands at 15 k-points) to 16 s (60 k-points, bands at 118 k-points) on 4 vCPUs (AMD EPYC), summing to 36 s.", "Our DFT code, HSE06 single point with band energies (6 atoms, 60 k-points, bands at 3 k-points): 42 s on 16 vCPUs (AMD EPYC).", "Our DFT code, r²SCAN DFPT Γ-point phonons, permittivity and Born charges with their ground state (6 atoms, 120 k-points, further k-points of its own for the field's response): 22 s on 16 vCPUs (AMD EPYC).", "pydefect, finite-size charge corrections, 39 runs: 2 to 3 s each on 4 vCPUs (AMD EPYC), summing to 81 s.", "Its runs, timed or not, include those on the perfect crystal, and any on an element, but not those behind its hull of competing phases."]}}